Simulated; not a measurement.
{"formula": "Ag2ZnSiSe4", "space_group": "I-4", "property": "point defect", "of": {"defect": "Sr on Ag's site", "site": ["Ag", "2c", 0, 0.5, 0.25]}, "method": {"name": "r²SCAN supercell at one k-point, searched from several starting structures in PBEsol, corrected for its size, and set against HSE06's band edges", "program": "VASP 6.6.1, with our DFT code for the band edges and the permittivity, and pydefect 0.10.1 for the correction", "known_error": "Twenty donors' levels were 0.15 eV from measured ones on average, but the seven deeper than 0.1 eV were 0.4 off and the worst 1.4; formation energies were 0.5 eV off for Schottky and Frenkel pairs, nearly all in halides, and a like calculation of neutral oxygen vacancies was 0.8 eV off."}, "notes": ["Charges from +1 to −1 were calculated, in a supercell of 48 atoms whose images lie 10.9 Å apart. There, at one mean-value k-point, away from Γ, VASP relaxed nine defect structures with PBEsol, and then, with r²SCAN, the best at each charge that the defect held. A relaxation stops, often at its first step in the second functional, once it is predicted to gain under 4 meV more in the first or 8 meV in the second, and that gain is counted. One that runs out of steps may have up to 50 meV left. The size correction (after Kumagai and Oba) uses a static permittivity of 9.5 to 10.0 by axis. Of two sites it is on the one that is lowest at a charge of +1, by 0.40 eV in PBEsol. Its other charges were started only there, and on another site its levels may differ.", "Only the nearest neighbours are listed, so longer bonds may be left out.", "The remaining notes are on the crystal's structure and ground state.", "r²SCAN puts Cu's and Ag's filled d levels too high, so such a compound's gap is typically 0.6 to 1.1 eV too narrow, and can close."], "caution": "Some of these results are doubtful; see the notes after them.", "structure": {"cell": {"a": 5.981, "c": 10.79}, "sites": [["Ag", "2a", 0, 0, 0], ["Ag", "2c", 0, 0.5, 0.25], ["Zn", "2b", 0, 0, 0.5], ["Si", "2d", 0, 0.5, 0.75], ["Se", "8g", 0.2096, 0.2645, 0.6295]], "relaxed_in": "r²SCAN", "starting_structure": "a calculated one, made by putting other elements into a structure from the Materials Project or the Crystallography Open Database and relaxing it with the learned potential PET-OMat"}, "values": {"stable_charges": null, "transition_levels": null, "formation_energy_with_fermi_level_at_valence_band_top_eV": null, "formation_energy_with_fermi_level_in_mid_gap_eV": null}, "ground_state": {"method": "r²SCAN", "program": "our DFT code", "energy_above_hull_meV_per_atom": 6, "magnetic_order": "none"}, "notes_on_the_results": {"notes": ["The band edges are HSE06's, by our DFT code, 2.0 eV apart. Aligned by the mean electrostatic potential, HSE06's valence-band top lies 0.38 eV below r²SCAN's, and its conduction-band bottom 0.21 eV above r²SCAN's, whose gap is 1.38 eV with the supercell's settings. Unless it is said below, a deep level stays put while those edges move, so its depth changes by that edge's shift.", "The defect's levels aren't settled, since at a charge of −1 the whole cell rearranged. Started from the same rearrangement, the perfect supercell gains nothing that matters in PBEsol, so the rearrangement is the defect's own, and reaches too far for this cell.", "The study goes on without counting those runs of the defect, so none of the numbers below is settled. That leaves no calculated state at a charge of −1, though one there may be stable. It may lie far lower, so any formation energy below may be far too high, and any charge beyond those that were calculated is a guess. As the Fermi level rises through the gap, the defect's charge goes from +1 to 0. (+1/0) is shallow: no deeper state of its electron was found, and a hydrogen-like model with a calculated band mass of 0.15 free-electron masses binds it by roughly 0.022 eV.", "At a charge of +1, it has 4 Se at 2.97 Å, where Ag had 4 Se at 2.69 Å.", "Formation energy, not settled: 1.09 eV with the Fermi level in mid-gap (0.10 eV at the valence-band top and 2.05 eV at the conduction-band bottom), under the conditions of growth that favour the defect most, with chemical potentials, counted from the elements at 0 K, of −4.37 eV for Sr and 0.00 eV for Ag, in equilibrium with elemental Ag and solid SrZnSiSe₄ from our own calculations. These energies put the crystal 6 meV per atom above its competing phases of other formulas, which is within the functional's error, so it is taken as level with them, which narrows the chemical potentials' range or fixes them.", "At a charge of −1 at least one starting structure didn't settle, or rearranged the whole cell, and is left out.", "These further numbers aren't settled. A state at a charge of −1 isn't counted, since the whole cell rearranged. If it is counted, then by r²SCAN's own states, at +1 and −1, the uncounted state at a charge of −1 misses being stable by 0.37 eV."]}, "run_times": {"this_property": ["Our DFT code, r²SCAN single point (8 atoms, 4×4×4 k-mesh): 10 s on 4 vCPUs (AMD EPYC).", "Our DFT code, HSE06 single point with band energies (8 atoms, 75 k-points, bands at 2 k-points): 57 s on 16 vCPUs (AMD EPYC).", "Our DFT code, r²SCAN single point with band energies (8 atoms, 5×5×5 k-mesh, bands at 4 k-points): 11 s on 4 vCPUs (AMD EPYC).", "Our DFT code, r²SCAN DFPT Γ-point phonons, permittivity and Born charges with their ground state (8 atoms, 128 k-points, further k-points of its own for the field's response): 70 s on 16 vCPUs (AMD EPYC).", "pydefect, finite-size charge corrections, 9 runs: 1 to 2 s each on 4 vCPUs (AMD EPYC), summing to 17 s.", "Its runs, timed or not, include those on the perfect crystal, and any on an element, but not those behind its hull of competing phases."]}}